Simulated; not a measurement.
{"formula": "Cs4Au2HI", "space_group": "Cmcm", "property": "Mössbauer parameters", "of": {"nucleus": "197Au"}, "method": {"name": "r²SCAN+rVV10", "program": "dft", "known_error": "Those of linear gold(I) were 11 to 38% too small, and those of square-planar gold(III) up to 1.9 mm/s off, most of all where the measured one is near zero."}, "notes": ["Spin–orbit coupling is left out, which can move the gradients at and beside Au and I. In our tests it moved some heavy elements' by next to nothing, and Bi's in Bi₂Se₃ by over half.", "The line was fitted to shifts from −1.47 to +2.45 mm/s, so one outside that range may be further off.", "The remaining notes are on the crystal's structure and ground state.", "In our tests on compounds of Rh, Ir, Pd, Pt or Au with oxygen or a halogen, the gap in r²SCAN+rVV10 was typically 30 to 50% narrower than HSE06's, which may itself be too wide.", "With spin–orbit coupling a gap in r²SCAN+rVV10 is usually too narrow, so it needn't be nearer the real one than the gap without."], "caution": "The crystal's structure or ground state is in some doubt; see the notes after the results.", "values": {"sites": {"Au": {"isomer_shift_mm_per_s": null, "quadrupole_splitting_mm_per_s": 0.37, "Vzz_1e21_V_per_m2": 3.44, "asymmetry": 0.38, "Vzz_axis": "along a"}}}, "structure": {"cell": {"a": 5.847, "b": 17.66, "c": 12.131}, "sites": [["Cs", "4a", 0, 0, 0], ["Cs", "4c", 0, 0.5124, 0.25], ["Cs", "8f", 0, 0.2081, 0.5949], ["Au", "8f", 0, 0.393, 0.0125], ["H", "4c", 0, 0.9295, 0.25], ["I", "4c", 0, 0.1778, 0.25]], "relaxed_in": "r²SCAN+rVV10", "starting_structure": "a calculated one from the Alexandria database"}, "ground_state": {"method": "r²SCAN+rVV10", "program": "dft", "energy_above_hull_meV_per_atom": 73, "magnetic_order": "none"}, "notes_on_the_results": {"notes": ["The parameters are for atoms at rest. Velocities are for the γ ray of 77.3 keV. The splitting has the sign of eQVzz, for the ground level's tabulated quadrupole moment Q of +547 mb (Stone, IAEA, INDC(NDS)-0833, 2021).", "At Au the isomer shift comes out as +9.10 mm/s.", "By Löwdin's projections in the DFT code, Au's d orbitals hold 9.80 electrons, and dxy + dx²−y² − (dxz + dyz)/2 − dz² is +0.01, with z along the axis of Vzz. These counts move charge from anions to cations, so they compare only between sites with like neighbours, and to about 0.03 electron. A positive imbalance makes Vzz more positive, but uneven p orbitals, which aren't counted, often outweigh it.", "The isomer shift is against a source in Pt, from the density at the nucleus by a straight line that is fitted to the measured shifts of 12 sites. It misses those by nearly a fifth of their range, so the shift isn't given as a value.", "The remaining notes are on the crystal's structure and ground state.", "The crystal's relaxation moved far from the starting structure."]}, "run_times": {"this_property": ["r²SCAN+rVV10 single point with electric field gradients (16 atoms, 81 k-points): 49 s on 4 vCPUs (Intel Xeon).", "r²SCAN+rVV10 single point (16 atoms, 81 k-points): 26 s on 16 vCPUs (Intel Xeon).", "Together these used 10 vCPU-minutes."]}}